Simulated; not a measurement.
{"formula": "V9Cr3B8", "space_group": "P2/m", "property": "relaxed structure and formation energy", "method": {"name": "r²SCAN", "program": "dft", "known_error": "On magnetic metals in our tests, it missed measured formation enthalpies by 0.08 eV per atom and volumes by 2% on average. Its competing phases and elements may have used any of our builds. Put on one zero, their energies agreed within 0.13 meV per atom in nine of ten, but about one magnetic run in fifty ended in another state."}, "notes": ["A learned potential took the relaxation's first steps, and DFT finished it. No distortion of lower symmetry was looked for, except any that an order of spins or orbitals brings, so the crystal may be unstable against one.", "The hull is built from a list of measured and predicted phases of these elements, in the same method. Most of those were relaxed by a learned potential and then loosely by DFT, which in a few left the potential's cell as it was.", "In our tests the cohesive energies of 22 transition metals missed by 0.4 eV per atom on average, and a compound carries its elements' errors in proportion.", "The states at the Fermi level are averaged over about 0.1 eV.", "A label such as V1 counts that element's sites, in the structure's order.", "The formation energy is relative to bcc V, antiferromagnetic bcc Cr and α-rhombohedral B.", "Our list of phases has no other structure of this formula, so none was compared.", "The relaxed crystal is itself among the listed phases, one from the Materials Project.", "r²SCAN puts the magnetic metals Cr, Fe and Co too low in energy beside many of their compounds, so one that has been made can seem unstable, most of all where that element is among its competing phases. In our tests, the formation energies of CoSb, Co₂P, Zr₂Co, HfCo₂, FeGe, FeSi and Cr₃Si lay about 0.1 to 0.2 eV per atom above measured ones, but those of Pt's alloys with Cr or Fe (CrPt₃, FePt, FePt₃ and Fe₃Pt) lay about as far below."], "caution": "Some of these results are doubtful; see the notes after them.", "structure": {"cell": {"a": 5.636, "b": 2.992, "c": 11.274, "beta": 90}, "sites": [["V", "1a", 0, 0, 0], ["V", "2n", 0.1788, 0.5, 0.3404], ["V", "2n", 0.1806, 0.5, 0.8374], ["V", "2n", 0.3214, 0.5, 0.5889], ["V", "2n", 0.323, 0.5, 0.0907], ["Cr", "1c", 0, 0, 0.5], ["Cr", "2m", 0.4997, 0, 0.2508], ["B", "2m", 0.1124, 0, 0.6925], ["B", "2m", 0.1129, 0, 0.1953], ["B", "2m", 0.3875, 0, 0.4438], ["B", "2m", 0.3884, 0, 0.9435]], "relaxed_in": "r²SCAN", "before_relaxation": {"source": "a calculated one from the Materials Project", "space_group": "P2/m", "cell": {"a": 5.642, "b": 2.992, "c": 11.286, "beta": 90.01}, "sites": [["V", "1a", 0, 0, 0], ["V", "2n", 0.1789, 0.5, 0.3404], ["V", "2n", 0.1807, 0.5, 0.8373], ["V", "2n", 0.3212, 0.5, 0.5889], ["V", "2n", 0.3231, 0.5, 0.0907], ["Cr", "1c", 0, 0, 0.5], ["Cr", "2m", 0.4998, 0, 0.2508], ["B", "2m", 0.1122, 0, 0.6926], ["B", "2m", 0.1129, 0, 0.1954], ["B", "2m", 0.3876, 0, 0.4439], ["B", "2m", 0.3885, 0, 0.9435]]}}, "values": {"formation_energy_eV_per_atom": -0.734, "energy_above_hull_meV_per_atom": 15, "cohesive_energy_eV_per_atom": 5.84, "band_gap_eV": 0.0, "states_at_fermi_level_per_eV_per_atom": 0.33, "unenhanced_sommerfeld_coefficient_mJ_per_K2_per_mol_of_atoms": 0.78, "density_g_per_cm3": 6.12, "volume_Å3_per_atom": 9.51, "magnetic_order": "ferromagnetic", "kind_of_order_is_decided_in_this_method": false, "net_moment_μB_per_formula_unit": 0.36, "dimensions_of_bonding": 3, "is_polar": false, "nearest_neighbours_Å": {"B–B": 1.79, "V–B": 2.23, "Cr–B": 2.26}, "neighbours": {"V1": "4 B (2 at 2.28 and 2 at 2.29 Å) and 10 V (4 at 2.57, 4 at 2.58 and 2 at 2.99 Å)", "V2 and V4": "6 B at 2.23 to 2.25 Å, 4 Cr at 2.55 to 2.56 Å and 7 V at 2.84 to 2.99 Å", "V3 and V5": "6 B at 2.24 to 2.26 Å, 2 Cr at 2.54 to 2.55 Å and 9 V at 2.57 to 2.99 Å", "Cr1 and Cr2": "4 B at 2.26 to 2.28 Å, 8 V at 2.54 to 2.56 Å and 2 Cr at 2.99 Å", "B1 and B3": "1 B at 1.79 Å, 6 V at 2.23 to 2.25 Å and 2 Cr at 2.26 to 2.28 Å", "B2 and B4": "1 B at 1.79 Å, 7 V at 2.24 to 2.29 Å and 1 Cr at 2.27 to 2.28 Å"}, "lowest_mixture_of_other_formulas": [{"formula": "VB", "space_group": "Cmcm", "share_of_atoms": 0.6, "formation_energy_eV_per_atom": -0.917, "structure_is_from": "the Materials Project"}, {"formula": "V3B2", "space_group": "P4/mbm", "share_of_atoms": 0.25, "formation_energy_eV_per_atom": -0.796, "structure_is_from": "the Materials Project"}, {"formula": "Cr", "share_of_atoms": 0.15}], "energy_above_that_mixture_meV_per_atom": 15}, "notes_on_the_results": {"notes": ["The magnetic order is undecided, since the lowest states are too close to rank with confidence. DFT often gives a metal weak moments that the real one lacks, so this one's may not be real."]}, "run_times": {"relaxation_and_ground_state": ["The learned potential PET-OMat, first guess at the structure, which DFT may not use (20 atoms): 9 s on 4 vCPUs (AMD EPYC).", "r²SCAN single point (20 atoms, 48 k-points, spin-polarised): 35 s on 4 vCPUs (AMD EPYC).", "r²SCAN single point, 15 runs: from 8 s (20 atoms, 180 k-points, light settings) to 57 s (20 atoms, 504 k-points, spin-polarised) on 16 vCPUs (AMD EPYC), summing to 6.2 min.", "r²SCAN relaxation, 6 runs (20 atoms): from 16 s (200 k-points, 5 steps) to 56 s (504 k-points, spin-polarised, 4 steps) on 16 vCPUs (AMD EPYC), summing to 3.7 min.", "r²SCAN single point, 17 runs (spin-polarised, light settings): from 38 s (20 atoms, 144 k-points) to 4.8 min (40 atoms, 96 k-points) on 16 vCPUs (AMD EPYC), summing to 34 min.", "r²SCAN relaxation, 2 runs (40 atoms, 90 k-points, spin-polarised, 9 steps): 9.5 to 10 min each on 16 vCPUs (AMD EPYC).", "r²SCAN single point with band energies (20 atoms, 504 k-points, bands at 322 k-points, spin-polarised): 78 s on 16 vCPUs (AMD EPYC).", "Together these used 17 vCPU-hours."]}}